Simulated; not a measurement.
{"formula": "Ba5PtAg", "space_group": "P2_1/m", "property": "plasma frequency and Fermi velocity", "method": {"name": "r²SCAN", "program": "The DFT code and BoltzTraP2 26.3.1", "known_error": "In our tests on 28 metals, its plasma frequencies missed the measured ones by 13% in the median and were mostly too high, most of all in the magnets Fe and FeSn, at 1.7 and 2.6 times the measured."}, "notes": ["BoltzTraP2 interpolated the bands from 4661 irreducible k-points. The sums over the Fermi surface are at 300 K, without spin–orbit coupling. The plasma frequency is Drude's, unscreened. All electrons are taken to have one mean free path λ, which isn't calculated. Correlations that make electrons heavier are left out.", "These are the figures of the magnetic order that is given, and can change much with that order.", "The remaining notes are on the crystal's structure and ground state.", "r²SCAN can give a metal moments that are too large, or that the real one lacks, and can choose the wrong order."], "caution": "The crystal's structure or ground state is in some doubt; see the notes after the results.", "values": {"plasma_frequency_eV": 1.4, "rms_fermi_velocity_1e5_m_per_s": 1.92, "resistivity_times_mean_free_path_1e-16_ohm_m2": 52.5, "lowest_plasma_frequency_eV": 1.24, "highest_plasma_frequency_eV": 1.6, "resistivity_times_mean_free_path_along_best_axis_1e-16_ohm_m2": 40.4, "resistivity_times_mean_free_path_along_worst_axis_1e-16_ohm_m2": 67.0, "spin_polarisation_of_current_percent": -7}, "structure": {"cell": {"a": 10.874, "b": 4.695, "c": 13.348, "beta": 87.9}, "sites": [["Ba", "2e", 0.019, 0.25, 0.143], ["Ba", "2e", 0.3334, 0.25, 0.777], ["Ba", "2e", 0.3459, 0.25, 0.351], ["Ba", "2e", 0.6482, 0.25, 0.9409], ["Ba", "2e", 0.8826, 0.25, 0.4295], ["Pt", "2e", 0.5025, 0.25, 0.1533], ["Ag", "2e", 0.9066, 0.25, 0.6824]], "relaxed_in": "r²SCAN", "starting_structure": "a calculated one from the Alexandria database"}, "ground_state": {"method": "r²SCAN", "program": "dft", "energy_above_hull_meV_per_atom": 47, "magnetic_order": "ferromagnetic", "kind_of_order_is_decided_in_this_method": false}, "notes_on_the_results": {"notes": ["The plasma frequency is 1.60 eV along b, 1.34 at 9° from [10−1] and 1.24 at 20° from [101], with a root mean square of 1.40.", "The resistivity times λ is 40.4 × 10⁻¹⁶ Ω m² along b, 57.1 at 13° from [10−1] and 67.0 at 24° from [101], with a harmonic mean of 52.5.", "The mean plasma frequency is 0.96 eV for the majority spin and 1.02 eV for the minority spin, which add in squares. In these sums the two spins have 0.51 and 0.49 states per eV and atom, with root-mean-square velocities of 1.84 and 2.01 × 10⁵ m/s. With one relaxation time, the current's spin polarisation is 7%, in favour of the minority spin.", "The remaining notes are on the crystal's structure and ground state.", "The crystal's relaxation moved far from the starting structure.", "The magnetic order is undecided, since no order with opposed spins was tried."]}, "run_times": {"this_property": ["r²SCAN single point with band energies, 23 runs (14 atoms, 140 k-points, spin-polarised): from 2.1 min (bands at 95 k-points) to 11 min (bands at 320 k-points) on 16 vCPUs, summing to 76 min.", "BoltzTraP2, band interpolation and Boltzmann transport, 5 runs (14 atoms, 19 bands): from 2 s (39 irreducible k-points) to 15 s (1,694 irreducible k-points) on 4 vCPUs (AMD EPYC), summing to 26 s.", "BoltzTraP2, band interpolation and Boltzmann transport (14 atoms, 19 bands, 4,661 irreducible k-points): 52 s on 32 vCPUs (AMD EPYC).", "Together these used 21 vCPU-hours."]}}